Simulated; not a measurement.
{"formula": "Fr2(O2)F6", "space_group": "P1", "property": "relaxed structure and formation energy", "method": {"name": "r²SCAN", "program": "dft", "known_error": "On oxides and halides in our tests, it missed measured formation enthalpies by 0.07 eV per atom and volumes by 1% on average."}, "notes": ["The values with spin–orbit coupling rest on a further run, with no atom moved. All the others leave it out.", "The hull is built from a list of measured and predicted phases of these elements, in the same method. Most of those were relaxed by a learned potential and then loosely by DFT, which in a few left the potential's cell as it was.", "A label such as Fr1 counts that element's sites, in the structure's order.", "The formation energy is relative to bcc Fr (a calculated form, as the solid has never been made), O₂ molecules and F₂ molecules.", "Our list of phases has no other structure of this formula, so none was compared.", "Nearly all the compounds of Fr from which the hull is built are copies of like elements' compounds, so a missing competing phase is likelier than usual.", "DFT overbinds the F₃⁻ ion. In our test of the free ion, F⁻ and F₂ bind by 1.03 eV in CCSD(T), but by 1.76 in r²SCAN and 1.24 in HSE06. So a crystal that holds it can seem more stable than it is, by about that difference for each ion. In our tests on three salts of Br₃⁻ and I₃⁻, which are measured from the solid halogens, r²SCAN and HSE06 differed by under 0.1 eV, against 0.6 to 0.7 for those of F₃⁻.", "Francium has no stable isotope, so this crystal is radioactive.", "The gap of a halide in r²SCAN is typically 25 to 35% too narrow, by our tests."], "values": {"formation_energy_eV_per_atom": -1.207, "energy_above_hull_meV_per_atom": 19, "band_gap_eV": 1.9, "gap_is_direct": true, "least_direct_gap_eV": 1.9, "density_g_per_cm3": 4.63, "volume_Å3_per_atom": 21.24, "magnetic_order": "none", "formation_energy_with_spin_orbit_eV_per_atom": -1.207, "band_gap_with_spin_orbit_eV": 1.89, "least_direct_gap_with_spin_orbit_eV": 1.89, "dimensions_of_bonding": 3, "is_polar": true, "nearest_neighbours_Å": {"O–O": 1.16, "F–F": 1.66, "O–F": 1.7, "Fr–F": 3.01}, "neighbours": {"Fr1": "10 F at 3.01 to 3.44 Å and 1 O at 3.36 Å [2 more O at 3.75 Å]", "Fr2": "12 F at 3.07 to 3.81 Å", "O1": "1 O at 1.16 Å and 1 F at 1.70 Å (O–O–F 111°)", "O2": "1 O at 1.16 Å, 2 F at 1.89 and 1.91 Å and 1 Fr at 3.36 Å", "F1": "1 F at 1.66 Å and 2 Fr at 3.17 and 3.48 Å", "F2": "2 F at 1.66 and 1.78 Å (177° apart) and 4 Fr (3 at 3.08 to 3.15 and 1 at 3.72 Å)", "F3": "1 F at 1.78 Å and 4 Fr (3 at 3.01 to 3.07 and 1 at 3.57 Å)", "F4": "1 O at 1.70 Å and 4 Fr (3 at 3.28 to 3.33 and 1 at 3.81 Å)", "F5 and F6": "1 O at 1.89 to 1.91 Å and 4 Fr at 3.14 to 3.44 Å"}, "lowest_mixture_of_other_formulas": [{"formula": "FrF3", "space_group": "P2_12_12_1", "share_of_atoms": 0.8, "formation_energy_eV_per_atom": -1.526, "structure_is_by_analogy": true}, {"formula": "O2", "space_group": "C2/m", "share_of_atoms": 0.2, "formation_energy_eV_per_atom": -0.028, "structure_is_from": "the Materials Project"}], "energy_above_that_mixture_meV_per_atom": 19}, "structure": {"cell": {"a": 5.74, "b": 6.537, "c": 6.438, "alpha": 61.58, "beta": 88.75, "gamma": 90.19}, "sites": [["Fr", "1a", 0, 0, 0], ["Fr", "1a", 0.4803, 0.3099, 0.386], ["O", "1a", 0.8066, 0.6185, 0.7467], ["O", "1a", 0.944, 0.6944, 0.592], ["F", "1a", 0.4601, 0.7366, 0.4907], ["F", "1a", 0.4877, 0.9402, 0.2105], ["F", "1a", 0.5066, 0.1694, 0.9136], ["F", "1a", 0.9389, 0.4958, 0.0121], ["F", "1a", 0.9778, 0.0161, 0.5051], ["F", "1a", 0.9844, 0.4639, 0.497]], "relaxed_in": "r²SCAN", "before_relaxation": {"source": "a guess, made by putting other elements into another crystal's structure, with its cell estimated from like compounds, by learned potentials and a fit to DFT's volumes", "space_group": "P1", "cell": {"a": 5.794, "b": 6.31, "c": 6.533, "alpha": 63.86, "beta": 87.62, "gamma": 89.75}, "sites": [["Fr", "1a", 0, 0, 0], ["Fr", "1a", 0.4832, 0.2989, 0.3932], ["O", "1a", 0.803, 0.6206, 0.7436], ["O", "1a", 0.9494, 0.695, 0.5973], ["F", "1a", 0.4584, 0.7455, 0.4778], ["F", "1a", 0.4855, 0.9301, 0.1965], ["F", "1a", 0.5068, 0.1411, 0.8982], ["F", "1a", 0.9111, 0.4903, 0.0188], ["F", "1a", 0.9774, 0.0311, 0.491], ["F", "1a", 0.9868, 0.4905, 0.4561]]}}, "notes_on_the_results": {"notes": ["DFT reaches this structure both by itself and after a learned potential has taken the relaxation's first steps. No distortion of lower symmetry was looked for, except any that an order of spins or orbitals brings, so the crystal may be unstable against one.", "The relaxed crystal is itself among the listed phases, one built by analogy with a form of CsOF₃.", "No moments survive from a start with parallel spins.", "The band gap is direct, at the zone-boundary point k = (0, 0.5, 0). Here k is in the reciprocal axes of the conventional cell."]}, "run_times": {"relaxation_and_ground_state": ["The learned potential PET-MAD, first guess at the structure, which DFT may not use (10 atoms): 19 s on 4 vCPUs (AMD EPYC).", "r²SCAN single point, 3 runs (10 atoms): from 12 s (36 k-points) to 4.1 min (48 k-points, spin-polarised) on 4 vCPUs, summing to 6.0 min.", "r²SCAN single point (10 atoms, 216 k-points): 27 s on 16 vCPUs (Intel Xeon).", "r²SCAN relaxation, 2 runs (10 atoms): 64 s (36 k-points, 9 steps) and 1.9 min (48 k-points, 19 steps) on 16 vCPUs (Intel Xeon).", "r²SCAN single point with band energies (10 atoms, 48 k-points, bands at 197 k-points): 36 s on 16 vCPUs (Intel Xeon).", "r²SCAN single point with band energies (10 atoms, 48 k-points, bands at 37 k-points): 23 s on 4 vCPUs (AMD EPYC).", "r²SCAN+SOC single point with band energies (10 atoms, 36 k-points, bands at 12 k-points): 52 s on 16 vCPUs (Intel Xeon).", "Together these used 1.8 vCPU-hours."]}}